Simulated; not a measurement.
{"formula": "ErPO4", "space_group": "I4_1/amd", "property": "point defect", "of": {"defect": "O vacancy"}, "method": {"name": "HSE06 supercell at one k-point, with the atoms held where r²SCAN left them after a search in PBEsol, and corrected for its size", "program": "VASP 6.6.1, with our DFT code for the band gap and the permittivities, and pydefect 0.10.1 for the correction", "known_error": "Seven anion vacancies' levels were 0.5 eV from measured ones on average."}, "notes": ["Charges from +2 to −4 were calculated, in a supercell of 72 atoms whose images lie 9.7 Å apart. There, at one mean-value k-point, away from Γ, VASP relaxed 18 defect structures with PBEsol, and then, with r²SCAN, the best at each charge that the defect held. A relaxation stops, often at its first step in the second functional, once it is predicted to gain under 4 meV more in the first or 8 meV in the second, and that gain is counted. One that runs out of steps may have up to 50 meV left. The size correction (after Kumagai and Oba) uses a static permittivity of 8.0 to 9.2 by axis.", "Only the nearest neighbours are listed, so longer bonds may be left out.", "The remaining notes are on the crystal's structure and ground state.", "Er is calculated as trivalent, with its 4f electrons held in the core, so their moment and levels are left out. Its PAW file is pslibrary's, regenerated with an added f projector that was set by agreement with VASP.", "The gap in r²SCAN is usually too narrow, but the 4f levels that are left out, above all Pr's and Tb's, can really lie inside a wide gap, and make the real one narrower still."], "caution": "Some of these results are doubtful; see the notes after them.", "values": {"host_band_gap_eV": 8.09, "stable_charges": [2, 0, -2], "further_charges_may_be_stable": true, "transition_levels": [{"charges": "+2/0", "above_valence_band_eV": 2.93, "below_conduction_band_eV": 5.15}, {"charges": "0/-2", "above_valence_band_eV": 6.91, "below_conduction_band_eV": 1.18}]}, "structure": {"origin_choice": 2, "cell": {"a": 6.835, "c": 5.971}, "sites": [["Er", "4a", 0, 0.75, 0.125], ["P", "4b", 0, 0.25, 0.375], ["O", "16h", 0, 0.0741, 0.2138]], "relaxed_in": "r²SCAN", "starting_structure": "a measured one from the Crystallography Open Database"}, "ground_state": {"method": "r²SCAN", "program": "our DFT code", "energy_above_hull_meV_per_atom": 0, "magnetic_order_without_4f_moments": "none"}, "notes_on_the_results": {"notes": ["VASP then ran HSE06 on seven of the defect's structures and on the perfect cell, with the atoms held. Those are the states that were stable in r²SCAN or might become so, and the hybrid hasn't tested any other charge. The valence-band top is the perfect cell's highest level, moved by r²SCAN's step from its k-point to the true top, and the gap of 8.1 eV is HSE06's by our DFT code. The 4f electrons of Er are held in the core, so any band edge, level or trapping that they would bring is left out.", "The study in r²SCAN has these doubts. A charge more negative than −2 would be unusual for this defect, and isn't counted. Whether a charge more negative than −2 is stable isn't known, since that turns on an energy that this method can't give. The hybrid ran only on its structures, so a level beside a charge of −4 isn't settled here either.", "As the Fermi level rises through the gap, the defect's charge seems to go from +2 to 0, then −2, then −4. (+2/0) lies 2.93 eV above the valence-band top and 5.15 eV below the conduction-band bottom. It takes more than one electron at once (negative U), and there the charge +1 lies 0.36 eV higher. (0/−2) lies 6.91 eV above the valence-band top and 1.18 eV below the conduction-band bottom. It takes more than one electron at once (negative U), and there the charge −1 lies 0.26 eV higher. (−2/−4) isn't settled, and came out 7.28 eV above the valence-band top and 0.81 eV below the conduction-band bottom. It takes more than one electron at once (negative U), and there the charge −3 lies 0.21 eV higher.", "Counting from the valence-band top, the study from r²SCAN's energies, in the same gap, has (+2/0) at 2.79 eV; (0/−2) at 6.84 eV; (−2/−4) at 7.20 eV. Not all of that study's levels are settled.", "At a charge of +2, one P atom nearby moves 1.0 Å away from the site, and then has 4 O at 1.50 to 1.70 Å. At a charge of 0, its nearest P (at first 1.54 Å away) moves about 0.15 Å inwards. At a charge of −2, one P atom nearby moves 1.1 Å, and then has 2 O at 1.61 Å. At a charge of −4, one P atom nearby moves 1.6 Å, into the empty site, and then has 1 O at 1.65 Å.", "At a charge of −4 the defect has more electrons than its kind usually holds. The extra electrons may be trapped on the host's atoms beside it, and no run shows whether they would be lower if trapped far away.", "HSE06 often makes so wide a gap too narrow, by a few tenths of an eV or, in the widest, by over 2 eV, so levels may lie further from one edge or both than is given, and one just inside the true gap may be missed.", "The remaining notes are on the crystal's structure and ground state.", "Learned potentials relaxed some other structures of this formula and put them higher, and DFT didn't calculate them, so one may still be lower."]}, "run_times": {"this_property": ["Our DFT code, r²SCAN single point (12 atoms, 4×4×4 k-mesh): 5 s on 4 vCPUs (Intel Xeon 6975P-C).", "Our DFT code, HSE06 single point with band energies (12 atoms, 32 k-points, bands at 1 k-point): 18 s on 16 vCPUs (AMD EPYC).", "Our DFT code, r²SCAN single point with band energies (12 atoms, 5×5×5 k-mesh, bands at 4 k-points): 6 s on 4 vCPUs (AMD EPYC).", "Our DFT code, r²SCAN DFPT Γ-point phonons, permittivity and Born charges with their ground state (12 atoms, 4×4×4 k-mesh): 47 s on 16 vCPUs (AMD EPYC).", "pydefect, finite-size charge corrections, 27 runs: 2 to 3 s each on 4 vCPUs, summing to 63 s.", "Its runs, timed or not, include those on the perfect crystal, and the semilocal search for the defect's structures."]}}